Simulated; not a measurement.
{"formula": "Sc3InN", "space_group": "Pm-3m", "property": "lattice thermal conductivity", "of": {"temperature_K": 300}, "method": {"name": "the phonons' Boltzmann equation with three-phonon, four-phonon and isotope scattering but none by electrons, and wave-like tunnelling between branches, on forces from r²SCAN", "program": "The DFT code, phono3py 4.13 and FourPhonon 1.3, with our own scripts for the force constants", "known_error": "In our test on six metals, against the lattice's part in published calculations that have the electrons' scattering, three came within 15% and three were about 2 to 4 times too high, and four carbides and nitrides that we checked for their high values were 4 to 9 times too high."}, "notes": ["The crystal is taken as perfectly ordered, and any mixing of its elements on one kind of site, as in a solid solution, would usually lower the conductivity, and greatly if their masses differ widely.", "The conductivity is a mean over directions, for the perfect lattice as it is at 0 K, whether or not that survives to this temperature.", "The force constants were fitted to the forces in 74 randomly displaced supercells, without the long-range forces of Born charges, which need a gap.", "In r²SCAN the crystal has no gap, or one of under 0.1 eV. Heat that electrons carry, which is most of a good metal's, is left out, and so is their scattering of phonons. In our test, InAs, InSb and black phosphorus, whose calculated gaps are under 0.1 eV, came within 13% of their measured conductivities. Cu, TiC and θ-TaN came within 15% of the lattice's part in published calculations that have that scattering, but W was 4 times as high. Al was about 2 to 3.5 times as high as published even without it.", "The strongest bonds set the cubic forces' share, which says little of a loosely held atom.", "The carriers' medians are weighted by the heat that each mode carries, and that of the free path needn't be the product of the other two. These medians follow whichever modes still carry the heat, so more scattering can raise them.", "Branches are counted from the lowest at each wavevector.", "The phonons' mesh has 2,197 wavevectors, and a listed mode's share of the heat is that of all its equivalent wavevectors together. The modes nearest Γ also stand for the longer waves that the mesh misses, so their shares, and those of the lowest frequencies, depend on the mesh.", "Tunnelling between branches is in the conductivity, and is left out of the shares of the heat and of the medians. Tunnelling isn't calculated again for any figure in grains, with one isotope or without four-phonon scattering.", "The grains' walls are taken to scatter every phonon.", "The heat capacity and the diffusivity too are the vibrations' alone.", "The supercells' electrons are smeared by 0.2 eV, which weakens any anomaly that comes from the Fermi surface.", "Wavevectors q are in the reciprocal axes of the conventional cell."], "values": {"conductivity_W_per_m_K": 16, "isotopically_pure_conductivity_W_per_m_K": 16, "conductivity_in_100_nm_grains_W_per_m_K": 10, "lattice_thermal_diffusivity_mm2_per_s": 8.0, "isochoric_heat_capacity_MJ_per_m3_K": 2.05, "heat_carriers": {"median_free_path_nm": 33, "median_speed_km_per_s": 2.5, "median_lifetime_ps": 14, "percent_of_heat_capacity_that_carries_half_the_heat": 3.4}, "frequency_below_which_heat_is_carried_cm-1": {"50%": 98, "90%": 208}, "percent_of_heat_by_frequency_cm-1": {"0 to 25": 6, "25 to 50": 15, "50 to 75": 16, "75 to 100": 14, "100 to 125": 10, "125 to 150": 4, "150 to 175": 10, "175 to 200": 14, "200 to 225": 5, "225 to 250": 3, "over 250": 4}, "percent_of_heat_by_branch": {"1": 20, "2": 20, "3": 21, "4": 5, "5": 7, "6": 13, "7 to 15": 16}, "modes_that_carry_the_most_heat": [{"branch": 3, "at": "q = (1/13, 0, 0)", "equivalent_wavevectors": 6, "frequency_cm-1": 38, "speed_km_per_s": 6.3, "lifetime_ps": 100, "percent_of_heat": 6.0}, {"branch": 3, "at": "q = (1/13, 1/13, 0)", "equivalent_wavevectors": 12, "frequency_cm-1": 54, "speed_km_per_s": 6.2, "lifetime_ps": 41, "percent_of_heat": 3.9}, {"branch": 2, "at": "q = (1/13, 0, 0)", "equivalent_wavevectors": 6, "frequency_cm-1": 24, "speed_km_per_s": 4.2, "lifetime_ps": 120, "percent_of_heat": 2.9}, {"branch": 1, "at": "q = (1/13, 0, 0)", "equivalent_wavevectors": 6, "frequency_cm-1": 24, "speed_km_per_s": 4.2, "lifetime_ps": 120, "percent_of_heat": 2.9}, {"branch": 1, "at": "q = (1/13, 1/13, 0)", "equivalent_wavevectors": 12, "frequency_cm-1": 33, "speed_km_per_s": 3.8, "lifetime_ps": 79, "percent_of_heat": 2.8}, {"branch": 2, "at": "q = (1/13, 1/13, 0)", "equivalent_wavevectors": 12, "frequency_cm-1": 34, "speed_km_per_s": 4.1, "lifetime_ps": 66, "percent_of_heat": 2.7}, {"branch": 3, "at": "q = (2/13, 1/13, 0)", "equivalent_wavevectors": 24, "frequency_cm-1": 80, "speed_km_per_s": 5.1, "lifetime_ps": 25, "percent_of_heat": 2.5}, {"branch": 3, "at": "q = (2/13, 1/13, 1/13)", "equivalent_wavevectors": 24, "frequency_cm-1": 87, "speed_km_per_s": 4.8, "lifetime_ps": 21, "percent_of_heat": 1.8}], "heat_capacity_weighted_anharmonic_linewidth_percent_of_frequency": 0.51, "cubic_forces_at_classical_thermal_displacements_percent_of_harmonic": 12, "four_phonon_percent_of_heat_carrying_phonons_scattering": 8, "tunnelling_percent_of_conductivity": 1}, "structure": {"cell": {"a": 4.455}, "sites": [["Sc", "3c", 0, 0.5, 0.5], ["In", "1a", 0, 0, 0], ["N", "1b", 0.5, 0.5, 0.5]], "relaxed_in": "r²SCAN", "starting_structure": "a measured one from the Crystallography Open Database"}, "ground_state": {"method": "r²SCAN", "program": "dft", "energy_above_hull_meV_per_atom": 0, "magnetic_order": "none"}, "notes_on_the_results": {"notes": ["The conductivity would be 10% higher without four-phonon scattering, and 1% higher in the relaxation-time approximation.", "Our own correction for the longest sound waves, which phono3py's mesh samples poorly, gives 9% of the conductivity.", "A separate calculation of its harmonic spectrum, by frozen waves, found no imaginary mode at its own wavevectors."]}, "run_times": {"this_property": ["Drawing of randomly displaced supercells: 1 s on 4 vCPUs (AMD EPYC).", "r²SCAN single point, 78 runs: from 6 s (20 atoms, 48 k-points) to 70 s (30 atoms, 100 k-points) on 16 vCPUs, summing to 22 min.", "phono3py and FourPhonon, phonon Boltzmann transport with three-phonon scattering and randomly sampled four-phonon processes, after a fit of force constants to given forces (5 atoms, 2,197 three-phonon q-points): 86 s on 16 vCPUs (AMD EPYC).", "Together these used 6.3 vCPU-hours."]}}